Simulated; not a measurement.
{"material": "amorphous SiO₂/largely crystalline HfO₂ with an oxide layer of 75% Mo and 25% P", "family": "dipole layers between amorphous silica and largely crystalline hafnia", "design": {"dopant": "Mo", "codopant": "P", "share": 25}, "added_cations_1e14_per_cm2": {"Mo": 5.44, "P": 1.81}, "method": "Learned potentials made this structure. NEP89 quenched the two films, and PET-MAD relaxed them, and then, with every mass set to 25 u, melted the middle of the stack at 5000 K, held it at 3200 K for 4.5 ps, cooled it to 1400 K in 9 ps and then to 100 K, and relaxed it. r²SCAN at 500 eV (PAW, Γ point, dipole correction) then relaxed it for up to 12 steps, towards 0.12 eV/Å. Atoms tagged 0 stayed where the potentials put them, and those tagged 2 moved as one body. The undoped stacks' and crystalline oxides' values were calculated beforehand in the DFT code, with the same PAW files. A threshold shift is the vacuum step of a blank, which is the same stack with a layer of HfO₂, less this stack's. In trials with P alone, no chain of bonds joined the silica to the hafnia in 3 of 16 cells. The shift of such a cell is that of two separate faces with the oxide between them, and not of a bonded gate stack.", "check_against_measurements": "This method missed its check: for six elements, differences between mean shifts were 0.32 V off, where 0.25 was allowed and predicting no change gives 0.44. That supports a large change's direction, and not its size. The other quantities are unchecked. No measured shift was compared for Mo. No measured shift was compared for P.", "limits": "There is no silicon channel, gate metal or fixed charge, and the layer was put at the interface by hand. The potentials have no explicit long-range electrostatics. PET-MAD's energies favour large dipoles more than r²SCAN's do, so it probably exaggerates differences between layers. The slab's free faces can set its gap. The melt's height is fixed by an assumed volume for each oxide, which the added thickness mostly repeats.", "note": "This is one small glass. Its step scatters from glass to glass by 0.6 to 1.2 V, depending on the layer, so only the mean of many is a prediction. A state's shares are as the DFT code divides it among the atoms, and another division would give other shares.", "zero_of_the_shifts": "The blank only adds HfO₂ to HfO₂, which should shift nothing, yet its vacuum step lies 0.26 ± 0.05 V from that of the stack with no layer, for an unknown cause. So the zero of these shifts is unsure by about that much, and those from the blank were mostly more negative than the measured ones. This layer's mean shift is negative from the blank and positive from the stack with no layer, so the calculation doesn't show which way it moves a threshold.", "r2SCAN": {"vacuum_step_hafnia_less_silica_eV": 0.783, "slab_gap_eV": 2.379, "highest_filled_state_shares": {"Si": 0.0, "O": 0.96, "Hf": 0.03, "Mo": 0.01, "P": 0.0}, "lowest_empty_state_shares": {"Si": 0.01, "O": 0.4, "Hf": 0.01, "Mo": 0.58, "P": 0.01}, "threshold_shift_V": -2.031, "largest_force_left_eV_per_angstrom": 0.094, "dopants": {"Mo": {"effective_coordination_number": 3.72, "oxygen_bond_angstrom": 1.782, "share_of_its_oxygens_on_Si": 0.12, "share_of_its_oxygens_on_Hf": 0.52}, "P": {"effective_coordination_number": 3.96, "oxygen_bond_angstrom": 1.537, "share_of_its_oxygens_on_Si": 0.38, "share_of_its_oxygens_on_Hf": 0.12}}, "Si_O_Si_bridges": 45, "oxygens_on_one_Si": 6, "O_O_bonds": 0}, "structure_from_the_learned_potentials": {"cell_angstrom": [10.5, 10.5, 31.0], "elements": "Si O O O O O O Si O Si O O Si O Si Si O O O O O O O Si O Si Si Si O Si O O Si O Si O O O Si Si O O O O O O Si Si O O O O O O Si Si O O O O O Si Si O O O O Si O Si O Si Hf O O Hf O O Hf Hf Hf O O Hf O O Hf O O O O O O Hf Hf O O Hf O O O O O O O O Hf O O Hf O O Hf Hf O O Hf O O O O O O Hf O Hf O O O Hf O O O Hf Hf Hf Hf O O O O O Hf Hf O Mo Mo O O O Mo O O O O O O O O O O O O O P P O O Mo Mo O Mo O O O", "tags": "1110101010101110100110010101011000111110100101100001110011010011010000012111122211122211212122121112111211122212212212112221211112122121212122221111111111111111111111111111111", "positions_angstrom": [[8.343, 0.289, 13.621], [1.982, 1.334, 12.218], [0.413, 4.962, 13.738], [4.388, 4.452, 6.298], [1.917, 9.329, 20.151], [7.135, 4.186, 6.231], [10.204, 1.114, 10.881], [8.097, 5.47, 6.606], [7.378, 1.098, 12.547], [2.338, 1.19, 6.042], [7.339, 5.441, 10.481], [5.652, 2.505, 7.675], [2.508, 7.148, 9.484], [10.097, 8.192, 10.063], [10.089, 5.194, 12.255], [0.326, 8.301, 8.667], [8.517, 5.119, 12.787], [5.387, 7.601, 8.276], [7.51, 8.94, 7.209], [6.357, 1.196, 10.057], [3.656, 6.015, 13.126], [2.685, 3.723, 8.01], [7.8, 0.941, 7.8], [10.212, 2.708, 10.528], [9.202, 10.196, 5.654], [6.117, 0.716, 11.591], [0.176, 9.542, 5.985], [4.394, 5.073, 12.045], [9.549, 5.746, 5.906], [3.322, 2.056, 11.569], [4.689, 5.978, 10.644], [5.148, 8.707, 6.014], [6.307, 1.23, 8.447], [0.181, 9.492, 7.599], [0.564, 0.453, 12.094], [3.565, 3.677, 11.827], [0.98, 9.397, 11.811], [3.408, 6.198, 8.617], [8.663, 4.865, 9.724], [5.132, 10.328, 6.27], [9.82, 9.178, 19.731], [1.743, 5.409, 6.07], [5.978, 4.854, 8.512], [8.199, 0.496, 18.027], [0.517, 6.892, 7.877], [3.272, 1.872, 9.935], [5.053, 6.125, 9.043], [0.481, 6.482, 6.303], [0.49, 7.967, 5.517], [2.345, 2.781, 5.585], [3.814, 0.568, 5.725], [1.996, 8.54, 8.947], [9.937, 0.37, 13.282], [0.006, 3.57, 11.863], [2.765, 4.144, 6.44], [6.256, 7.944, 6.945], [8.815, 3.236, 9.846], [2.358, 8.415, 13.855], [8.501, 5.274, 8.182], [4.681, 1.304, 12.074], [6.557, 0.323, 5.607], [7.849, 10.387, 6.538], [0.535, 7.892, 11.424], [5.903, 4.821, 12.592], [1.267, 0.123, 5.413], [0.885, 2.819, 9.427], [5.297, 0.058, 7.896], [2.272, 2.344, 8.756], [1.971, 1.234, 7.626], [5.749, 4.013, 7.121], [7.004, 6.656, 6.326], [7.199, 5.649, 12.083], [9.969, 2.236, 25.152], [0.093, 0.284, 16.811], [7.692, 2.331, 20.064], [0.548, 5.624, 21.368], [4.749, 0.451, 21.808], [3.571, 3.985, 25.579], [2.128, 7.483, 24.057], [4.719, 5.733, 25.145], [1.053, 6.32, 18.005], [9.886, 7.383, 21.555], [4.426, 3.309, 17.777], [9.967, 5.735, 25.161], [5.969, 5.734, 23.56], [6.011, 0.483, 25.526], [0.726, 2.224, 21.327], [5.1, 6.051, 16.599], [8.819, 7.486, 25.587], [7.384, 5.713, 20.012], [8.822, 0.492, 25.587], [1.993, 0.601, 21.899], [8.82, 3.984, 25.582], [4.717, 9.231, 25.151], [0.462, 9.206, 21.52], [0.718, 9.228, 23.575], [2.196, 4.554, 18.242], [8.591, 4.088, 19.307], [7.317, 9.232, 20.031], [0.762, 3.987, 25.525], [7.178, 7.462, 21.871], [2.268, 2.407, 19.927], [1.733, 4.016, 21.964], [3.246, 9.232, 23.763], [1.926, 7.566, 21.997], [4.073, 8.272, 16.087], [3.15, 7.723, 20.303], [8.498, 2.236, 23.763], [0.762, 0.485, 25.525], [7.384, 7.485, 24.054], [9.927, 5.868, 19.316], [3.57, 7.483, 25.578], [9.969, 9.235, 25.162], [5.955, 5.761, 21.423], [8.497, 9.237, 23.776], [3.243, 5.734, 23.762], [8.588, 0.399, 20.103], [0.725, 2.234, 23.57], [4.451, 4.946, 20.165], [7.248, 0.444, 21.857], [0.717, 5.738, 23.573], [3.249, 2.232, 23.768], [6.011, 3.99, 25.526], [6.104, 2.101, 21.434], [3.571, 0.481, 25.581], [5.835, 9.227, 21.42], [6.738, 3.97, 21.968], [9.914, 5.497, 10.522], [9.931, 3.834, 20.89], [7.385, 0.486, 24.059], [0.9, 8.313, 17.813], [8.496, 5.736, 23.772], [6.01, 7.48, 25.521], [8.484, 7.523, 20.054], [7.382, 3.987, 24.053], [3.349, 0.57, 20.318], [4.717, 2.234, 25.158], [7.581, 6.709, 15.394], [5.971, 2.24, 23.575], [0.086, 1.047, 19.446], [0.761, 7.486, 25.535], [5.972, 9.23, 23.568], [2.133, 3.983, 24.053], [2.134, 0.482, 24.054], [1.775, 6.263, 19.944], [3.519, 3.711, 19.111], [7.144, 6.506, 17.014], [5.298, 8.272, 13.75], [10.431, 5.388, 16.613], [7.719, 9.229, 13.488], [8.33, 1.73, 16.744], [9.901, 0.507, 21.726], [2.333, 6.394, 15.595], [8.13, 0.668, 15.146], [6.036, 9.548, 11.687], [9.286, 2.924, 17.858], [6.983, 7.282, 12.19], [9.267, 3.015, 15.288], [8.312, 7.479, 17.951], [6.811, 2.407, 16.76], [2.44, 0.305, 18.219], [7.564, 4.883, 17.564], [4.691, 7.403, 21.523], [1.523, 3.21, 15.646], [4.547, 7.35, 17.239], [6.454, 8.568, 12.862], [4.427, 9.347, 19.907], [4.692, 2.185, 20.05], [3.364, 7.274, 14.536], [0.146, 4.119, 15.321], [1.887, 6.954, 10.921], [0.796, 10.179, 18.238], [3.391, 7.139, 18.233], [10.374, 6.909, 12.458], [5.82, 7.88, 17.911]]}, "structure_after_r2SCAN": {"cell_angstrom": [10.5, 10.5, 31.0], "elements": "Si O O O O O O Si O Si O O Si O Si Si O O O O O O O Si O Si Si Si O Si O O Si O Si O O O Si Si O O O O O O Si Si O O O O O O Si Si O O O O O Si Si O O O O Si O Si O Si Hf O O Hf O O Hf Hf Hf O O Hf O O Hf O O O O O O Hf Hf O O Hf O O O O O O O O Hf O O Hf O O Hf Hf O O Hf O O O O O O Hf O Hf O O O Hf O O O Hf Hf Hf Hf O O O O O Hf Hf O Mo Mo O O O Mo O O O O O O O O O O O O O P P O O Mo Mo O Mo O O O", "tags": "1110101010101110100110010101011000111110100101100001110011010011010000012111122211122211212122121112111211122212212212112221211112122121212122221111111111111111111111111111111", "positions_angstrom": [[8.454, 0.361, 13.567], [2.048, 1.362, 12.16], [0.726, 5.002, 13.503], [4.388, 4.452, 6.298], [2.229, 9.604, 19.915], [7.135, 4.186, 6.231], [10.281, 1.049, 10.782], [8.097, 5.47, 6.606], [7.461, 1.143, 12.489], [2.338, 1.19, 6.042], [7.414, 5.385, 10.499], [5.652, 2.505, 7.675], [2.514, 7.139, 9.497], [10.098, 8.209, 10.058], [10.165, 5.167, 12.207], [0.326, 8.301, 8.667], [8.618, 5.095, 12.802], [5.387, 7.601, 8.276], [7.51, 8.94, 7.209], [6.387, 1.211, 10.041], [3.759, 6.077, 13.14], [2.685, 3.723, 8.01], [7.8, 0.941, 7.8], [10.213, 2.654, 10.494], [9.202, 10.196, 5.654], [6.188, 0.73, 11.58], [0.176, 9.542, 5.985], [4.482, 5.11, 12.082], [9.549, 5.746, 5.906], [3.4, 2.088, 11.547], [4.748, 6.009, 10.657], [5.148, 8.707, 6.014], [6.307, 1.23, 8.447], [0.181, 9.492, 7.599], [0.649, 0.461, 12.033], [3.669, 3.705, 11.818], [1.044, 9.396, 11.777], [3.42, 6.188, 8.634], [8.715, 4.826, 9.711], [5.132, 10.328, 6.27], [10.141, 9.455, 19.49], [1.743, 5.409, 6.07], [5.978, 4.854, 8.512], [8.418, 0.776, 17.865], [0.517, 6.892, 7.877], [3.317, 1.908, 9.908], [5.065, 6.128, 9.056], [0.481, 6.482, 6.303], [0.49, 7.967, 5.517], [2.345, 2.781, 5.585], [3.814, 0.568, 5.725], [2.003, 8.523, 8.938], [10.039, 0.427, 13.213], [-0.059, 3.487, 11.846], [2.765, 4.144, 6.44], [6.256, 7.944, 6.945], [8.839, 3.193, 9.77], [2.642, 8.562, 13.714], [8.501, 5.274, 8.182], [4.744, 1.305, 12.041], [6.557, 0.323, 5.607], [7.849, 10.387, 6.538], [0.538, 7.907, 11.426], [5.994, 4.88, 12.617], [1.267, 0.123, 5.413], [0.898, 2.838, 9.415], [5.297, 0.058, 7.896], [2.272, 2.344, 8.756], [1.971, 1.234, 7.626], [5.749, 4.013, 7.121], [7.004, 6.656, 6.326], [7.312, 5.656, 12.099], [10.28, 2.513, 24.919], [0.32, 0.499, 16.632], [8.016, 2.612, 19.858], [0.868, 5.883, 21.134], [5.068, 0.727, 21.566], [3.882, 4.262, 25.346], [2.44, 7.761, 23.824], [5.031, 6.01, 24.912], [1.368, 6.556, 17.756], [10.199, 7.646, 21.304], [4.762, 3.624, 17.555], [10.278, 6.012, 24.928], [6.28, 6.011, 23.327], [6.322, 0.76, 25.293], [1.047, 2.489, 21.09], [5.382, 6.412, 16.262], [9.131, 7.764, 25.354], [7.682, 5.999, 19.763], [9.134, 0.769, 25.354], [2.316, 0.877, 21.659], [9.132, 4.261, 25.349], [5.029, 9.508, 24.918], [0.783, 9.47, 21.294], [1.03, 9.506, 23.342], [2.506, 4.816, 18.061], [8.897, 4.376, 19.087], [7.645, 9.494, 19.817], [1.073, 4.264, 25.292], [7.499, 7.728, 21.634], [2.595, 2.668, 19.687], [2.06, 4.294, 21.716], [3.558, 9.509, 23.53], [2.241, 7.841, 21.763], [4.279, 8.599, 15.948], [3.462, 7.996, 20.084], [8.809, 2.514, 23.53], [1.074, 0.763, 25.292], [7.695, 7.763, 23.821], [10.217, 6.112, 19.049], [3.882, 7.761, 25.345], [10.281, 9.512, 24.93], [6.269, 6.04, 21.201], [8.808, 9.515, 23.543], [3.554, 6.011, 23.529], [8.898, 0.672, 19.909], [1.037, 2.512, 23.337], [4.757, 5.224, 19.958], [7.557, 0.723, 21.629], [1.028, 6.016, 23.341], [3.561, 2.51, 23.536], [6.323, 4.268, 25.293], [6.424, 2.385, 21.204], [3.883, 0.759, 25.349], [6.152, 9.494, 21.193], [7.064, 4.252, 21.73], [10.0, 5.441, 10.476], [10.255, 4.107, 20.652], [7.696, 0.764, 23.826], [1.237, 8.554, 17.602], [8.807, 6.014, 23.54], [6.322, 7.757, 25.288], [8.805, 7.788, 19.812], [7.693, 4.264, 23.821], [3.676, 0.839, 20.084], [5.029, 2.511, 24.925], [7.924, 6.943, 15.131], [6.283, 2.517, 23.342], [0.403, 1.317, 19.231], [1.072, 7.763, 25.302], [6.283, 9.507, 23.336], [2.444, 4.26, 23.82], [2.446, 0.76, 23.822], [2.053, 6.572, 19.696], [3.85, 3.979, 18.903], [7.476, 6.787, 16.753], [5.505, 8.252, 13.699], [10.774, 5.476, 16.375], [7.873, 9.284, 13.409], [8.634, 1.97, 16.57], [10.216, 0.766, 21.515], [2.541, 6.67, 15.615], [8.263, 0.785, 15.063], [6.147, 9.561, 11.647], [9.584, 3.188, 17.644], [7.163, 7.31, 12.101], [9.796, 2.966, 15.098], [8.658, 7.741, 17.677], [7.162, 2.742, 16.488], [2.729, 0.563, 17.974], [7.85, 5.164, 17.32], [5.009, 7.676, 21.293], [2.043, 3.445, 15.46], [4.876, 7.658, 17.032], [6.636, 8.583, 12.797], [4.745, 9.612, 19.682], [5.013, 2.466, 19.815], [3.604, 7.448, 14.491], [0.574, 4.194, 15.144], [1.89, 6.962, 10.926], [1.096, 10.418, 18.038], [3.782, 7.37, 18.061], [10.325, 6.927, 12.413], [6.172, 8.167, 17.655]]}, "run_times": ["melt and quench of 2 cells with the learned potential PET-MAD, 64 runs (175 atoms): 2,249 to 5,786 s each on 4 vCPUs (AMD EPYC, Intel Xeon).", "r²SCAN relaxation, 127 runs (175 atoms): 171 to 1,363 s each on 16 vCPUs (AMD EPYC, Intel Xeon).", "HSE06 single point, 3 runs (175 atoms): 626 to 751 s each on 16 vCPUs (AMD EPYC).", "r²SCAN relaxation (175 atoms): 1,046 s on 16 vCPUs (Intel Xeon)."]}